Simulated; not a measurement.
{"formula": "Cu3Au", "space_group": "Pm-3m", "property": "the elastic constants, and the bulk, shear and Young's moduli, in a hybrid", "method": {"name": "small strains in a hybrid, starting from the crystal as relaxed in r²SCAN0", "program": "dft", "run_in": "r²SCAN0", "in_general": "The crystal is strained slightly along each independent direction, in the hybrid that relaxed it and its own magnetic order. Each cell's atoms are relaxed on a coarse k-mesh, and r²SCAN's change of stress on a fine one corrects for that, except in a magnetic or correlated insulator, or where a strain nearly closes r²SCAN's gap. The moduli are Hill's means at 0 K. The DFT code relaxes the crystal and each strained cell's atoms, and gives the stresses. Our own scripts combine them and fit the constants.", "caveats": ["Those differ slightly, which adds to the error of any difference between the runs, and can by itself fail a check."]}, "caution": "Some of these results are doubtful; see the notes after them.", "structure": {"cell": {"a": 3.743}, "sites": [["Cu", "3c", 0, 0.5, 0.5], ["Au", "1a", 0, 0, 0]], "relaxed_in": "r²SCAN0", "starting_structure": "a measured one from the Crystallography Open Database"}, "values": {"bulk_modulus_in_GPa": 147, "shear_modulus_in_GPa": null, "Young's_modulus_in_GPa": null}, "notes_on_the_results": {"notes": ["There are no reliable elastic constants in r²SCAN0. The stiffness against some strain depends too strongly on the k-mesh. With 686 k-points on the coarse mesh in place of 500, the bulk and shear moduli are 147 and 53.3 GPa, and single strains' stiffnesses move by up to 96%.", "A linear fit to the stresses all the same gives, in GPa, C₁₁ = 170, C₁₂ = 136, C₄₄ = 73.4 (atoms relaxed under strains of about 2%). Hill's mean of those gives a bulk modulus of 147 GPa and a shear modulus of 41.2 GPa. These numbers may be far off, and don't count as results.", "Of them, the bulk modulus does hold on both meshes."], "on_the_method": {"caveats": ["There are no reliable elastic constants in r²SCAN0. The stiffness against some strain depends too strongly on the k-mesh. With 686 k-points on the coarse mesh in place of 500, the bulk and shear moduli are 147 and 53.3 GPa, and single strains' stiffnesses move by up to 96%."]}}, "run_times": {"this_calculation": ["r²SCAN relaxation in a fixed cell for the elastic constants, 3 runs (4 atoms, 20×20×20 k-mesh, 1 step): 10 to 26 s each on 16 vCPUs, summing to 56 s.", "r²SCAN0 relaxation in a fixed cell for the elastic constants, 2 runs (4 atoms, 500 k-points, 1 step): 92 s to 2.0 min each on 16 vCPUs (AMD EPYC).", "r²SCAN single point for the elastic constants, 4 runs (4 atoms): from 6 s (500 k-points) to 7 s (686 k-points) on 4 vCPUs (AMD EPYC), summing to 27 s.", "r²SCAN single point for the elastic constants, 2 runs (4 atoms, 20×20×20 k-mesh): 17 to 19 s each on 16 vCPUs.", "r²SCAN0 single point for the elastic constants, 2 runs (4 atoms, 686 k-points): 98 s to 2.0 min each on 16 vCPUs (Intel Xeon).", "Together these used 2.3 vCPU-hours."]}}